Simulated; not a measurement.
{"formula": "YPtSb", "space_group": "F-43m", "property": "electronic permittivity and Born charges", "method": {"name": "HSE06 perturbation theory, with the ions held, on the structure from r²SCAN", "program": "dft", "known_error": "In our tests of HSE06 on 19 crystals without moments, the electronic permittivity was typically 2% from the measured one, and at worst 35% too low."}, "notes": ["The indices and the reflectance, at normal incidence, hold well below the gap and above the vibrations, and the polarisability is by Clausius and Mossotti's relation.", "The structure's stability wasn't tested in HSE06.", "The remaining notes are on the crystal's structure and ground state.", "The ground state's two gaps alone don't show whether spin–orbit coupling has inverted the bands.", "With spin–orbit coupling a gap in r²SCAN is usually too narrow, unless the bands are inverted, so it needn't be nearer the real one than the gap without."], "caution": "Some of these results are doubtful; see the notes after them.", "values": {"electronic_permittivity": 15.7, "refractive_index": 3.97, "principal_refractive_indices": [3.967, 3.967, 3.967], "birefringence": 0.0, "reflectance_below_the_gap": 0.357, "electronic_polarisability_Å3_per_formula_unit": 14.2, "electronic_permittivity_tensor": [[15.7, 0, 0], [0, 15.7, 0], [0, 0, 15.7]], "born_charges_e": [{"site": "Y", "mean": 1.91}, {"site": "Pt", "mean": -1.9}, {"site": "Sb", "mean": 0.0}]}, "structure": {"cell": {"a": 6.585}, "sites": [["Y", "4a", 0, 0, 0], ["Pt", "4c", 0.25, 0.25, 0.25], ["Sb", "4b", 0.5, 0.5, 0.5]], "relaxed_in": "r²SCAN", "starting_structure": "a measured one from the Crystallography Open Database"}, "ground_state": {"method": "r²SCAN", "program": "dft", "energy_above_hull_meV_per_atom": 0, "magnetic_order": "none"}, "notes_on_the_results": {"notes": ["Where the gap without exact exchange is narrow or closed, as it is here, HSE06's electronic permittivity can be far off.", "Spin–orbit coupling may invert the bands, and these values, which leave it out, could then be far off.", "The remaining notes are on the crystal's structure and ground state.", "Without spin–orbit coupling, a narrow gap in r²SCAN of a compound of Sb, Te, Hg or Tl can be too wide as well as too narrow."]}, "run_times": {"this_property": ["HSE06 single point (3 atoms, 5×5×5 k-mesh): 7 s on 16 vCPUs (AMD EPYC).", "HSE06 DFPT permittivity and Born charges with their ground state (3 atoms, 5×5×5 k-mesh, 8×8×8 non-uniform k-mesh for the field's response in a reduced basis, 3×3×3 k-mesh for the exact exchange in that response): 79 s on 16 vCPUs (AMD EPYC).", "Together these used 23 vCPU-minutes."]}}